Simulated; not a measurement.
{"formula": "Ge2AsTe4", "space_group": "C2/m", "property": "plasma frequency and Fermi velocity", "method": {"name": "r²SCAN+rVV10", "program": "The DFT code and BoltzTraP2 26.3.1", "known_error": "In our tests on 28 metals, its plasma frequencies missed the measured ones by 13% in the median and were mostly too high, most of all in the magnets Fe and FeSn, at 1.7 and 2.6 times the measured."}, "notes": ["BoltzTraP2 interpolated the bands from 783 irreducible k-points. The sums over the Fermi surface are at 300 K, without spin–orbit coupling. The plasma frequency is Drude's, unscreened. All electrons are taken to have one mean free path λ, which isn't calculated. Correlations that make electrons heavier are left out."], "values": {"plasma_frequency_eV": 3.33, "rms_fermi_velocity_1e5_m_per_s": 6.16, "resistivity_times_mean_free_path_1e-16_ohm_m2": 28.3, "lowest_plasma_frequency_eV": 2.93, "highest_plasma_frequency_eV": 3.69, "resistivity_times_mean_free_path_along_best_axis_1e-16_ohm_m2": 23.7, "resistivity_times_mean_free_path_along_worst_axis_1e-16_ohm_m2": 34.7}, "structure": {"cell": {"a": 15.563, "b": 3.984, "c": 7.045, "beta": 116.33}, "sites": [["Ge", "4i", 0.2548, 0, 0.2811], ["As", "2a", 0, 0, 0], ["Te", "4i", 0.1231, 0, 0.4567], ["Te", "4i", 0.3758, 0, 0.0424]], "relaxed_in": "r²SCAN+rVV10", "starting_structure": "a calculated one from the Alexandria database"}, "ground_state": {"method": "r²SCAN+rVV10", "program": "dft", "energy_above_hull_meV_per_atom": 81, "magnetic_order": "none"}, "notes_on_the_results": {"notes": ["The plasma frequency is 3.69 eV at 12° from the normal to the bc plane, 3.31 along b and 2.93 at 12° from c, with a root mean square of 3.33. On their own k-mesh, these sums have 0.31 states per eV and atom at the Fermi level.", "The resistivity times λ is 23.7 × 10⁻¹⁶ Ω m² at 11° from a, 28.6 along b and 34.7 at 11° from the normal to the ab plane, with a harmonic mean of 28.3."]}, "run_times": {"this_property": ["r²SCAN+rVV10 single point with band energies, 5 runs (7 atoms, 240 k-points): from 8 s (bands at 112 k-points) to 22 s (bands at 783 k-points) on 16 vCPUs (AMD EPYC), summing to 69 s.", "BoltzTraP2, band interpolation and Boltzmann transport, 3 runs (7 atoms, 3 bands): from 4 s (112 irreducible k-points) to 7 s (783 irreducible k-points) on 4 vCPUs (AMD EPYC), summing to 15 s.", "Together these used 19 vCPU-minutes."]}}